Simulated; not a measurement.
{"formula": "La2MgAl7", "space_group": "P-4m2", "property": "Bader charges", "method": {"name": "r²SCAN, with Bader's analysis of the density", "program": "our DFT code", "known_error": "In our tests on over 100 crystals, our DFT code's and VASP's mean charges of an element differed by 0.01 e in the median, and by about 0.3 e at most, in perchlorates, where our DFT code's match a calculation with all the electrons."}, "notes": ["Sites are numbered by element in the order of the structure's list, and are given only where an element's atoms differ by 0.05 e or more.", "A Bader charge is not an oxidation state: in a salt it's usually smaller, and in an alloy it also counts how the atoms share the space.", "Our own script averages the atoms' charges, and gives any maximum of the density on a bond between two like atoms of a non-metal or metalloid to those atoms.", "Electrons between the atoms, as in an electride, count as an atom's unless the density has a maximum there."], "values": {"mean_charges_e": {"La": 1.32, "Mg": 1.46, "Al": -0.59}, "charges_of_unlike_sites_e": {"Al1": -0.29, "Al2": -0.08, "Al3": -0.1, "Al4": -0.61, "Al5": -1.21}, "mean_basin_volumes_Å3": {"La": 24.5, "Mg": 7.0, "Al": 23.2}}, "structure": {"cell": {"a": 4.384, "c": 11.359}, "sites": [["La", "2g", 0, 0.5, 0.2587], ["Mg", "1a", 0, 0, 0], ["Al", "1b", 0.5, 0.5, 0], ["Al", "1c", 0.5, 0.5, 0.5], ["Al", "1d", 0, 0, 0.5], ["Al", "2g", 0, 0.5, 0.6327], ["Al", "2g", 0, 0.5, 0.8575]], "relaxed_in": "r²SCAN", "starting_structure": "a calculated one from the Alexandria database"}, "ground_state": {"method": "r²SCAN", "program": "our DFT code", "energy_above_hull_meV_per_atom": 18, "magnetic_order": "none"}, "run_times": {"this_property": ["Our DFT code, r²SCAN single point with Bader charges (10 atoms, 384 k-points): 22 s on 4 vCPUs (AMD EPYC)."]}}